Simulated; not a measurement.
{"step": "cyclo[CCCH2CHCCHCHCH]* + O* → cyclo[CCCHCHCCHCHCH]* + OH*", "face": "Rh(100)", "about": "Part of a network of reactions for the thermal atomic layer deposition of Rh on itself. The slab was cut from the crystal at rev-vdW-DF2's lattice (a = 3.811 Å), and is 7.6 Å thick, with its lowest 60% of atoms held. In rev-vdW-DF2 its surface energy is 14% above that of the lowest face that was tried, (111). In rev-vdW-DF2's tests of this slab with Cl, CO and an adatom, a finer k-mesh than the energies' moved an energy of adsorption by up to 0.01 eV (0.6%), a wider cell (where the site was the same) by 0.007 eV (0.4%), and more held layers by 0.02 eV (1.1%), where the percentages are of those energies' mean size.", "method": "Plane-wave PAW DFT in our DFT code. rev-vdW-DF2 made the structures and vibrations, from starts that learned potentials proposed, and r²SCAN+rVV10, optB88-vdW and RPBE are single points on those structures. optB88-vdW is close kin to rev-vdW-DF2, so their agreement shows little, and RPBE has no dispersion, so it binds large fragments too weakly. A star marks what is adsorbed. Each fragment is alone in its cell on a clean face, where a film that grows is crowded and rough. Energies are electronic, with no zero-point energy unless they say so. The slab is Rh80, with its lowest 48 atoms held, in a cell of 1.16 nm² by 25 Å, with a dipole correction. Its k-mesh is 2×2 shifted for structures and 3×3 for energies, which are extrapolated from a Gaussian smearing of 0.2 eV. Each energy had a search for lower electronic states. rev-vdW-DF2's also tested for a magnet, and the other methods have spin only where it found one. Wavenumbers are with the slab held still, so by the reduced mass the stretch of a bond to one of its atoms is too low, by up to about half where that atom is much the lighter. Reactants and products are each at their lowest found, and apart, from runs that aren't among those timed here. Atoms count as bonded within 1.22 times the sum of their covalent radii plus 0.1 Å, and hollows of different stacking aren't told apart.", "search": "The learned potential PET-MAD began 18 scans and 40 guesses with the bonds half made, and refined the lowest, which it also tried at 24 other places. Another learned potential climbed from 32 copies of the lowest tops. DFT tried 3 of the lowest paths, and a lower one may exist. Moves between sites and conformers are taken to be faster than the step. One calculator jumped between all these structures, which is the likely cause of any warning on its trajectory's energy.", "known_errors": ["Against 15 barriers of small molecules on Ru, Rh, Ir and NiAl, derived from measurements (three are those of functionals that match molecular beams, one of them RPBE), the mean absolute error was 0.41 eV (46% of the mean size) in rev-vdW-DF2, 0.50 (55%) in r²SCAN+rVV10, 0.35 (39%) in optB88-vdW and 0.16 (18%) in RPBE. On average rev-vdW-DF2 put the 7 from the gas 0.56 eV (77%) too low, the 5 splittings on the surface 0.29 eV (31%) too low and the 3 recombinations 0.28 eV (22%) too high. In rev-vdW-DF2, 29 differences between them of over 0.2 eV (0.87 on average) were 58% off, and 86% had the right sign. So rev-vdW-DF2 missed our pass mark (0.2 eV and 25%, with differences under 50% off and 85% right in sign). RPBE met it. Trends between faces are barely tested. No measured case had a halogen, a precursor or a large ligand, or was on Mo or a silicide.", "A random 162 steps were searched again on PET-MAD alone, about three times as hard and from another seed. In rev-vdW-DF2 its top was over 0.1 eV lower (about 14% of a typical barrier) in 24, and that much higher in 11. Only 10 of the lower ones were converged saddles that lead to the products, and those were at most 0.5 eV lower.", "As a test of the program alone, VASP made r²SCAN+rVV10 single points on the same structures for 1099 steps of smaller fragments without spin. Its barriers differed from our DFT code's by a mean 0.004 eV (0.6% of their mean size), and by at most 0.03."], "outcome": "The top is a saddle that was converged on DFT's forces, with a negative curvature along its mode. DFT relaxations from its two sides gave the structures before and after it. Those could stop at 0.05 eV/Å, so either may be a shelf and no true minimum.", "top_above_the_reactants_eV": {"rev-vdW-DF2": 1.13, "r²SCAN+rVV10": 1.25, "optB88-vdW": 1.17, "RPBE": 1.19, "range": "0.12 eV, 10% of their mean size (0.12 eV without RPBE)"}, "reaction_energy_eV": {"rev-vdW-DF2": 0.06, "r²SCAN+rVV10": 0.01, "optB88-vdW": 0.07, "RPBE": 0.01, "range": "0.06 eV, of values near zero (0.06 eV without RPBE)", "signs": "too near zero to tell"}, "rates": {"about": "By transition-state theory, at kT/h over the highest in free energy of the top and the two sides, with no tunnelling, diffusion or count of equivalent paths. Where two fragments meet, a constant is per site, and is to be multiplied by both coverages. The adsorbate's atoms vibrate harmonically on a rigid slab, with imaginary modes and those under 50 cm⁻¹ raised to that, which understates the entropy of what is loosely bound.", "°C": [200, 300, 400], "forward": {"rev-vdW-DF2_zero_point_change_to_the_top_eV": -0.15, "rev-vdW-DF2_prefactor_over_the_top_at_300_°C_per_s": "3.2e+12", "log10_rate_constant_per_s": {"rev-vdW-DF2": [2.0, 3.8, 5.1], "r²SCAN+rVV10": [0.7, 2.8, 4.2], "optB88-vdW": [1.5, 3.5, 4.8], "RPBE": [1.4, 3.3, 4.7], "range": [1.3, 1.0, 0.9], "range_without_RPBE": [1.3, 1.0, 0.9]}}, "backward": {"rev-vdW-DF2_zero_point_change_to_the_top_eV": -0.16, "rev-vdW-DF2_prefactor_over_the_top_at_300_°C_per_s": "3.7e+12", "log10_rate_constant_per_s": {"rev-vdW-DF2": [2.8, 4.6, 5.8], "r²SCAN+rVV10": [1.1, 3.1, 4.5], "optB88-vdW": [2.5, 4.3, 5.6], "RPBE": [1.7, 3.6, 5.0], "range": [1.7, 1.5, 1.3], "range_without_RPBE": [1.7, 1.5, 1.3]}}}, "in_rev-vdW-DF2": {"apart": {"cyclo[CCCH2CHCCHCHCH]*": "C to 2 Rh (×3); C to 1 Rh (×4)", "O*": "O to 4 Rh", "cyclo[CCCHCHCCHCHCH]*": "C to 2 Rh (×3); C to 1 Rh (×5)", "OH*": "O to 2 Rh"}, "along_the_path": {"before": {"eV_against_the_top_on_the_structures_mesh": -0.97, "parting_C3–H5_Å": 1.1, "forming_H5–O15_Å": 2.57, "bonded": "C to 2 Rh (×3); C to 1 Rh (×4); O to 2 Rh"}, "top": {"eV_against_the_top_on_the_structures_mesh": 0.0, "parting_C3–H5_Å": 1.41, "forming_H5–O15_Å": 1.21, "bonded": "C to 2 Rh (×3); C to 1 Rh (×4); O to 2 Rh"}, "after": {"eV_against_the_top_on_the_structures_mesh": -1.1, "parting_C3–H5_Å": 4.65, "forming_H5–O15_Å": 0.98, "bonded": "C to 2 Rh (×3); C to 1 Rh (×5); O to 2 Rh"}}, "at_the_top": {"bonds_to_the_slab_Å": {"C1–Rh(s)": [2.05, 2.14], "C2–Rh(s)": [2.05, 2.11], "C6–Rh(s)": [2.23], "C8–Rh(s)": [2.01, 2.1], "C9–Rh(s)": [2.25], "C11–Rh(s)": [2.34], "C13–Rh(s)": [2.14], "O15–Rh(s)": [1.98, 2.01]}, "own_bonds_Å": {"C1–C2": 1.42, "C2–C3": 1.47, "C3–C6": 1.48, "C6–C8": 1.45, "C8–C9": 1.47, "C9–C11": 1.44, "C1–C13": 1.45, "C11–C13": 1.44, "H5–O15": 1.21}, "bader_charge_e": -1.1, "bader_charges_e": {"C1": -0.18, "C2": -0.19, "C3": -0.11, "C6": -0.06, "C8": -0.2, "C9": -0.07, "C11": -0.07, "C13": -0.06, "O15": -0.85}, "work_function_eV": {"clean": 5.37, "with_it": 4.65}, "d_band_centre_of_the_bonded_atoms_when_clean_eV": -1.69, "largest_move_of_a_slab_atom_Å": 0.17, "wavenumbers_cm-1": "1391i 141 177 227 244 271 275 338 363 377 384 391 405 444 473 551 567 652 685 722 751 807 813 833 857 885 919 936 997 1071 1156 1186 1213 1256 1275 1289 1323 1341 1370 1393 2945 2952 2969 3030 3044", "structure_Å": "C1 0.00 0.00 1.51; C2 -1.41 -0.03 1.54; C3 -2.35 -0.59 2.54; H4 -2.39 -0.24 3.58; H5 -3.62 -0.15 2.09; C6 -2.60 -2.01 2.17; H7 -3.57 -2.45 2.42; C8 -1.60 -2.88 1.59; C9 -0.22 -3.21 1.99; H10 -0.16 -4.15 2.57; C11 0.85 -2.29 2.26; H12 1.74 -2.77 2.68; C13 0.96 -0.86 2.17; H14 1.90 -0.43 2.52; O15 -4.66 -0.04 1.50; Rh(s) 0.81 -1.39 0.10; Rh(s) 0.67 1.32 0.11; Rh(s) -1.99 -1.46 0.10; Rh(s) -2.01 1.28 0.09; Rh(s) -2.05 -4.14 0.08; Rh(s) 0.65 -4.08 0.11; Rh(s) -4.73 -1.46 0.08; Rh(s) -4.70 1.35 0.09"}}, "run_times": ["a search for a fragment's poses with the learned potential PET-MAD (94 atoms): 788 s on 16 vCPUs (AMD EPYC).", "a search for a step's saddles with the learned potential PET-MAD (95 atoms): 2,288 s on 16 vCPUs (AMD EPYC).", "rev-vdW-DF2 search for a saddle and its ends in our DFT code, with the learned potential PET-MAD choosing the steps (95 atoms): 2,212 s on 16 vCPUs (Intel Xeon).", "rev-vdW-DF2 relaxation of a slab in our DFT code (80 atoms): 67 s on 16 vCPUs (Intel Xeon).", "rev-vdW-DF2 single point on a slab in our DFT code, with a search for lower electronic states, 3 runs (80 to 95 atoms): 36 to 828 s each on 16 vCPUs (AMD EPYC, Intel Xeon).", "r²SCAN+rVV10 single point on a slab in our DFT code, with a search for lower electronic states, 2 runs (80 to 95 atoms): 157 to 188 s each on 16 vCPUs (AMD EPYC).", "optB88-vdW single point on a slab in our DFT code, with a search for lower electronic states, 2 runs (80 to 95 atoms): 129 to 280 s each on 16 vCPUs (Intel Xeon).", "RPBE single point on a slab in our DFT code, with a search for lower electronic states, 2 runs (80 to 95 atoms): 61 to 153 s each on 16 vCPUs (AMD EPYC, Intel Xeon).", "searches for saddles and their ends with a learned potential, and not DFT (95 atoms): 22 s on one shared H100.", "rev-vdW-DF2 force constants of an adsorbate by finite differences in our DFT code, 3 runs (95 atoms): 671 to 1,098 s each on 16 vCPUs (AMD EPYC, Intel Xeon)."]}